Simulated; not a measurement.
{"formula": "Sr2MgNpO6", "space_group": "P2_1/c", "property": "orbital make-up of the electronic states", "method": {"name": "r²SCAN+U (U = 1 eV on Np), with Löwdin's projections of the states", "program": "dft", "known_error": "We haven't tested it with a U on an f shell, and without a U another choice of orbitals often changes a share by 10 to 60% of itself, and typically moves a centre by 0.1 eV, or by 0.3 for an early metal's d and 0.7 for a metal's p."}, "notes": ["The DFT code projects the states on free atoms' orbitals, made orthogonal by Löwdin's method, and our own script averages over energy, so counts and shares are approximate.", "A shell's centre is the mean energy of the middle 80% of its filled states, over all its element's atoms, and its marks are the means around their 10% and 90% points. Its count includes its share of the bonds, so a formally empty shell has one too.", "What a shell has below the lowest energy that is counted, as in the 2s bands of N, O and F, is left out, so its count can be short.", "Energies are from the valence-band top, and states are counted down to −12 eV. A shell may have gaps between its marks, so its centre is a mean and needn't be a level. Weight in a distant band can pull a mark far out, and the centre too.", "The U lowers the filled states of the shell that it acts on and raises the empty ones, so these figures depend on its size.", "In reality the 5f states of Np are much changed by spin–orbit coupling and by correlation, which are left out, so their figures are only a rough guide.", "The shares of the highest filled and the lowest empty state are means over any states that are degenerate with them. Those within 0.3 eV can differ, since a flatter band nearby can outweigh that state.", "The rest of the states lies in shells that aren't named, such as most elements' outer s, or in no orbital, as between the atoms. Most metals' empty p shells aren't projected on, so their neighbours' counts and shares take in part of that weight.", "The empty d shell of Sr is projected on for the shares, and not for the counts.", "The d shells of Sr and Np are wide enough to take in part of the neighbours' states, so their weight in the filled states can be too high.", "The remaining notes are on the crystal's structure and ground state.", "The ground state's moments on neptunium are the spins alone, without the orbital moments that spin–orbit coupling brings. The real moments on neptunium, and their order, may be quite different, or they may vanish.", "With spin–orbit coupling a gap in r²SCAN+U is usually too narrow, so it needn't be nearer the real one than the gap without.", "r²SCAN+U can choose the wrong magnetic order, or give one to a crystal that really has none."], "caution": "The crystal's structure or ground state is in some doubt; see the notes after the results.", "structure": {"cell": {"a": 5.771, "b": 5.79, "c": 9.976, "beta": 125.24}, "sites": [["Sr", "4e", 0.2426, 0.0305, 0.7489], ["Mg", "2a", 0, 0, 0], ["Np", "2d", 0.5, 0, 0.5], ["O", "4e", 0.1823, 0.2133, 0.4639], ["O", "4e", 0.2488, 0.7184, 0.4618], ["O", "4e", 0.3234, 0.016, 0.2524]], "relaxed_in": "r²SCAN+U (U = 1 eV on Np)", "starting_structure": "a calculated one from the Alexandria database"}, "values": {"filled_shells": {"Np 6d": {"electrons_per_atom": 1.7, "centre_eV": -2.93, "lower_mark_eV": -3.6, "upper_mark_eV": -2.0}, "Np 5f": {"electrons_per_atom": 3.6, "centre_eV": -1.16, "lower_mark_eV": -2.5, "upper_mark_eV": 0.0}, "O 2p": {"electrons_per_atom": 4.9, "centre_eV": -1.76, "lower_mark_eV": -3.3, "upper_mark_eV": -0.3}}, "shares_within_0.3_eV_of_the_valence_band_top_percent": {"O 2p": 66, "Np 5f": 27, "Sr 4d": 1, "the rest": 5}, "shares_within_0.3_eV_of_the_conduction_band_bottom_percent": {"Np 5f": 86, "O 2p": 11, "Sr 4d": 2, "the rest": 1}, "shares_of_the_highest_filled_state_percent": {"O 2p": 53, "Np 5f": 40, "Sr 4d": 1, "the rest": 5}, "shares_of_the_lowest_empty_state_percent": {"Np 5f": 88, "O 2p": 9, "Sr 4d": 2, "the rest": 1}}, "ground_state": {"method": "r²SCAN+U", "program": "dft", "energy_above_hull_meV_per_atom": 0, "magnetic_order": "antiferromagnetic", "kind_of_order_is_decided_in_this_method": false}, "notes_on_the_results": {"notes": ["The remaining notes are on the crystal's structure and ground state.", "The magnetic order is undecided, since the lowest states are too close to rank with confidence.", "The gap depends on the order: in r²SCAN+U and on the same k-points, another state, with a net moment of 1.0 μB per formula unit, has a gap that is 0.05 eV narrower.", "The electrons with a U may settle in several states, and this is the lowest that a search found in this cell."]}, "run_times": {"this_property": ["r²SCAN+U single point with density of states, 2 runs (20 atoms, 75 k-points, 700-point k-mesh for the density of states, spin-polarised): 2.8 to 4.4 min each on 16 vCPUs (Intel Xeon).", "Of these, the runs added for the analysis of the shells (methods run: r²SCAN+U) used 71 vCPU-minutes.", "Of these, the runs added for the analysis of the band edges (methods run: r²SCAN+U) used 45 vCPU-minutes.", "A calculation may also rest on runs that weren't added for it."]}}